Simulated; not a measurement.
{"formula": "TmAu2", "space_group": "I4/mmm", "property": "relaxed structure and ground state", "method": {"name": "optB88-vdW", "program": "VASP 6.6.1", "in_general": "The crystal is relaxed with density functional theory in VASP, a plane-wave PAW code, using optB88-vdW, a nonlocal van der Waals functional, with spin. DFT starts from a learned potential's guess (PET-MAD or PET-OMat) where that lies near the starting structure, and from the starting structure too where the guess goes far. A few collinear magnetic orders are tried wherever a moment survives, and the relaxation keeps the starting symmetry unless such an order lowers it. All this is at 0 K, for perfectly ordered crystals, without zero-point energy, spin–orbit coupling or a Hubbard U. VASP gives the energies, forces and stresses, and our own optimiser moves the atoms and the cell, with the stress corrected for the finite cutoff.", "caveats": ["Holding 4f in the core can leave false steps in formation energy against La and Lu, which keep it in the valence. We haven't measured them in optB88-vdW. A frozen 4f shell overstates the lanthanides' contraction. In our r²SCAN tests against measured cells, insulators' volumes were typically 2% too large with Pr or Nd and 1 to 2% too small with Dy to Tm, against 0.5% too large with Y, La or Lu.", "Our PAW files hold the 4f electrons of Tm in the core, as those of a trivalent ion, so its 4f moments and levels are left out unless a method treats that shell by name."]}, "notes": ["Tm is calculated as trivalent, with its 4f electrons held in the core, so their moment and levels are left out.", "Holding 4f in the core can leave false steps in formation energy against La and Lu, which keep it in the valence. We haven't measured them in optB88-vdW. A frozen 4f shell overstates the lanthanides' contraction. In our r²SCAN tests against measured cells, insulators' volumes were typically 2% too large with Pr or Nd and 1 to 2% too small with Dy to Tm, against 0.5% too large with Y, La or Lu."], "structure": {"cell": {"a": 3.694, "c": 8.972}, "sites": [["Tm", "2a", 0, 0, 0], ["Au", "4e", 0, 0, 0.3361]], "relaxed_in": "optB88-vdW", "starting_structure": "a measured one from the Crystallography Open Database", "before_relaxation": {"space_group": "I4/mmm", "cell": {"a": 3.644, "c": 8.896}, "sites": [["Tm", "2a", 0, 0, 0], ["Au", "4e", 0, 0, 0.333]]}}, "values": {"volume_Å3_per_atom": 20.41, "density_g_per_cm3": 15.27, "formation_energy_eV_per_atom": -0.959, "band_gap_eV": 0.0, "magnetic_order_without_4f_moments": "none"}, "measured": ["Measured at an unlisted temperature: a = 3.644 Å and c = 8.896 Å (Atoji, The Journal of Chemical Physics, 1970; COD 1510472). The relaxed volume is 3.6% larger. In the measured cell, the relaxed fractional coordinates put every atom within 0.03 Å of its measured place."], "notes_on_the_results": {"notes": ["Relaxed TmAu₂: space group I4/mmm, 3 atoms in the primitive cell, 20.41 Å³ per atom, 15.27 g/cm³", "Neighbours: Tm has 10 Au (8 at 3.00 and 2 at 3.02 Å) and 4 Tm at 3.69 Å. Au has 5 Au (1 at 2.94 and 4 at 3.03 Å) and 5 Tm (4 at 3.00 and 1 at 3.02 Å).", "Formation energy: −0.959 eV per atom, from hcp Tm (space group P6_3/mmc) and fcc Au (space group Fm-3m).", "Magnetism: no moments. No lower state came from starting with parallel spins. Tm's 4f moment is left out, since its 4f electrons are held in the core.", "Band gap (optB88-vdW): none, so it is a metal. The density of states at the Fermi level, averaged over about 0.1 eV, is 0.35 per eV per atom."]}, "run_times": {"this_calculation": ["VASP, optB88-vdW single point, 3 runs (3 atoms, light settings): from 19 s (400 k-points) to 45 s (75 k-points, spin-polarised) on 16 vCPUs, summing to 89 s.", "The learned potential PET-OMat, finite-difference Hessian to precondition DFT's relaxation, 2 runs (3 atoms): 8 s each on 4 vCPUs (AMD EPYC).", "VASP, optB88-vdW relaxation, 2 runs (3 atoms, 3 steps): 2.0 min (400 k-points) and 2.8 min (1,728 k-points) on 16 vCPUs (AMD EPYC).", "VASP, optB88-vdW single point with band energies (3 atoms, 864 k-points, bands at 153 k-points): 60 s on 16 vCPUs (AMD EPYC).", "Together these used 2.0 vCPU-hours."]}}